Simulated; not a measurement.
{"formula": "La2YRu", "space_group": "Cmcm", "property": "relaxed structure and formation energy", "method": {"name": "r²SCAN", "program": "dft", "known_error": "On alloys and other crystals with few anions or none in our tests, it missed measured formation enthalpies by 0.05 eV per atom and volumes by 1.5% on average. Its competing phases and elements may have used any of our builds. Put on one zero, their energies agreed within 0.13 meV per atom in nine of ten, but about one magnetic run in fifty ended in another state."}, "notes": ["A learned potential took the relaxation's first steps, and DFT finished it. No distortion of lower symmetry was looked for, except any that an order of spins or orbitals brings, so the crystal may be unstable against one.", "The hull is built from a list of measured and predicted phases of these elements, in the same method. Most of those were relaxed by a learned potential and then loosely by DFT, which in a few left the potential's cell as it was.", "In our tests the cohesive energies of 22 transition metals missed by 0.4 eV per atom on average, and a compound carries its elements' errors in proportion.", "The states at the Fermi level are averaged over about 0.1 eV.", "The formation energy is relative to double hcp La, hcp Y (ferromagnetic in r²SCAN, unlike the real metal; the moments lower that metal by about 40 meV per Y atom) and hcp Ru.", "Our list of phases has no other structure of this formula, so none was compared."], "structure": {"cell": {"a": 4.081, "b": 12.197, "c": 9.513}, "sites": [["La", "8f", 0, 0.1405, 0.0725], ["Y", "4c", 0, 0.4153, 0.25], ["Ru", "4c", 0, 0.7563, 0.25]], "relaxed_in": "r²SCAN", "before_relaxation": {"source": "a calculated one from the Alexandria database", "space_group": "Cmcm", "cell": {"a": 4.077, "b": 12.216, "c": 9.479}, "sites": [["La", "8f", 0, 0.1407, 0.07], ["Y", "4c", 0, 0.4167, 0.25], ["Ru", "4c", 0, 0.754, 0.25]]}}, "values": {"formation_energy_eV_per_atom": -0.194, "energy_above_hull_meV_per_atom": 89, "cohesive_energy_eV_per_atom": 4.76, "band_gap_eV": 0.0, "states_at_fermi_level_per_eV_per_atom": 0.73, "unenhanced_sommerfeld_coefficient_mJ_per_K2_per_mol_of_atoms": 1.73, "density_g_per_cm3": 6.56, "volume_Å3_per_atom": 29.6, "magnetic_order": "none", "dimensions_of_bonding": 3, "is_polar": false, "nearest_neighbours_Å": {"Y–Ru": 2.81, "La–Ru": 3.0}, "neighbours": {"La": "3 Ru (2 at 3.00 and 1 at 3.32 Å), 4 La (1 at 3.38, 2 at 3.63 and 1 at 3.70 Å) and 5 Y (3 at 3.75 and 2 at 3.82 Å)", "Y": "2 Ru at 2.81 Å (93° apart) and 10 La (6 at 3.75 and 4 at 3.82 Å)", "Ru": "2 Y at 2.81 Å and 6 La (4 at 3.00 and 2 at 3.32 Å)"}, "lowest_mixture_of_other_formulas": [{"formula": "La4Ru", "space_group": "I4_1/amd", "share_of_atoms": 0.5, "formation_energy_eV_per_atom": -0.244, "structure_is_from": "Alexandria"}, {"formula": "Y5Ru2", "space_group": "C2/c", "share_of_atoms": 0.35, "formation_energy_eV_per_atom": -0.323, "structure_is_from": "the Materials Project"}, {"formula": "La2Ru", "space_group": "Pnma", "share_of_atoms": 0.15, "formation_energy_eV_per_atom": -0.319, "structure_is_from": "OQMD"}], "energy_above_that_mixture_meV_per_atom": 89}, "notes_on_the_results": {"notes": ["No lower state came from starting with parallel or opposed spins."]}, "run_times": {"relaxation_and_ground_state": ["The learned potential PET-MAD, first guess at the structure, which DFT may not use (8 atoms): 9 s on 4 vCPUs (AMD EPYC).", "r²SCAN single point, 9 runs (8 atoms): from 15 s (144 k-points, light settings) to 63 s (144 k-points, spin-polarised, light settings) on 4 vCPUs, summing to 5.5 min.", "r²SCAN single point, 2 runs (16 atoms, 72 k-points, spin-polarised, light settings): 15 to 35 s each on 16 vCPUs (Intel Xeon).", "r²SCAN relaxation (8 atoms, 162 k-points, 6 steps): 19 s on 16 vCPUs (Intel Xeon).", "r²SCAN single point with band energies (8 atoms, 192 k-points, bands at 168 k-points): 23 s on 16 vCPUs (Intel Xeon).", "Together these used 47 vCPU-minutes."]}}